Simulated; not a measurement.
{"formula": "Sr2GeO4", "space_group": "Pna2_1", "property": "point defect", "of": {"defect": "N on O's site", "site": ["O", "4a", 0.2478, 0.5074, 0.3624]}, "method": {"name": "r²SCAN supercell at one k-point, searched from several starting structures in PBEsol, relaxed in VASP, given its energies by single points in our DFT code, corrected for its size, and set against HSE06's band edges", "program": "VASP 6.6.1 for the supercells' structures, with our DFT code for their energies, our DFT code for the band edges and the permittivity, and pydefect 0.10.1 for the correction", "known_error": "Twenty-four acceptors' levels were 0.26 eV from measured ones on average, and mostly too deep; formation energies were 0.5 eV off for Schottky and Frenkel pairs, nearly all in halides, and a like calculation of neutral oxygen vacancies was 0.8 eV off. All those tests but the oxygen vacancies' had VASP's energies for the supercells, and not our DFT code's. The cells weren't relaxed again in our DFT code, which would usually change the energies only slightly. A capture's relaxation and emission peak are more sensitive to that."}, "notes": ["The remaining notes are on the crystal's structure and ground state.", "The gap in r²SCAN is typically 20 to 30% too narrow, by our tests."], "caution": "Some of these results are doubtful; see the notes after them.", "values": {"host_band_gap_eV": 5.47, "stable_charges": null, "transition_levels": [{"charges": "+3/+2", "above_valence_band_eV": null, "below_conduction_band_eV": null}, {"charges": "+2/+1", "above_valence_band_eV": null, "below_conduction_band_eV": null}, {"charges": "+1/0", "above_valence_band_eV": null, "below_conduction_band_eV": null}, {"charges": "0/-1", "above_valence_band_eV": 2.59, "below_conduction_band_eV": 2.88}], "formation_energy_with_fermi_level_at_valence_band_top_eV": {"+3": null, "+2": null, "+1": null, "0": 2.51, "-1": 5.1}, "formation_energy_with_fermi_level_in_mid_gap_eV": 2.37, "growth_for_these_energies": {"favours_the_defect": "most", "chemical_potentials_from_elements_at_0_K_eV": {"N": -1.03, "O": -3.66}, "in_equilibrium_with": ["elemental Ge", "N₂ gas at 1000 K and 1 bar", "solid SrO from the Materials Project"]}, "unpaired_electrons": {"+3": null, "+2": null, "+1": 0, "0": 1, "-1": 0}, "capture_of_a_carrier": {"charge_before": 0, "captures": "electron", "zero_phonon_line_eV": 2.88, "relaxation_energy_eV": 1.11, "mean_phonon_energy_meV": 52, "huang_rhys_factor": 21.2, "classical_barrier_to_nonradiative_capture_eV": 0.71, "emission_peak_if_radiative_eV": 1.77, "emission_width_at_300_K_eV": 0.65}}, "structure": {"cell": {"a": 14.306, "b": 5.877, "c": 9.936}, "sites": [["Sr", "4a", 0.0442, 0.2237, 0], ["Sr", "4a", 0.1209, 0.203, 0.3672], ["Sr", "4a", 0.1286, 0.728, 0.7721], ["Sr", "4a", 0.2035, 0.7088, 0.142], ["Ge", "4a", 0.0207, 0.2723, 0.6536], ["Ge", "4a", 0.2355, 0.7188, 0.486], ["O", "4a", 0.005, 0.0458, 0.7651], ["O", "4a", 0.0301, 0.4782, 0.2221], ["O", "4a", 0.0433, 0.7865, 0.0051], ["O", "4a", 0.1232, 0.82, 0.5186], ["O", "4a", 0.1364, 0.3313, 0.6134], ["O", "4a", 0.2025, 0.1444, 0.135], ["O", "4a", 0.2038, 0.4652, 0.9305], ["O", "4a", 0.2478, 0.5074, 0.3624]], "relaxed_in": "r²SCAN", "starting_structure": "a calculated one from the Materials Project"}, "ground_state": {"method": "r²SCAN", "program": "our DFT code", "energy_above_hull_meV_per_atom": 0, "magnetic_order": "none"}, "notes_on_the_results": {"notes": ["Charges from +3 to −1 were calculated, in a supercell of 112 atoms whose images lie 11.5 Å apart. There, at one mean-value k-point, away from Γ, VASP relaxed 18 defect structures with PBEsol, and then, with r²SCAN, the best at each charge that the defect held. A relaxation stops, often at its first step in the second functional, once it is predicted to gain under 4 meV more in the first or 8 meV in the second, and that gain is counted. One that runs out of steps may have up to 50 meV left. The size correction (after Kumagai and Oba) uses a static permittivity of 12.1 to 13.5 by axis. Of three sites it is on the one that is lowest at a charge of −1, by 0.06 and 0.08 eV in PBEsol. Its other charges were started only there, and on another site its levels may differ. Of the eight sites that O has, only three were calculated.", "Aligned by the mean electrostatic potential, HSE06's valence-band top lies 0.80 eV below r²SCAN's, and its conduction-band bottom 0.21 eV above r²SCAN's, whose gap is 4.46 eV with the supercell's settings. Unless it is said below, a deep level stays put while those edges move, so its depth changes by that edge's shift.", "The formation energies and levels are from single points in our DFT code with r²SCAN, at the same k-point, on the structures that VASP relaxed: the perfect cell's and the defect's at charges of +3, +2, +1, 0 and −1. The elements' energies are our DFT code's too, as the chemical potentials are. The structures, the spins, the orbitals that decide which states count and the relaxation that follows a capture are VASP's. So are r²SCAN's own gap and band edges above, and the energy by which the perfect crystal traps a carrier, which therefore compares only roughly with the energies here.", "At a charge of −1, it has 1 Ge at 1.77 Å and 3 Sr at 2.46 to 2.58 Å, where O had 1 Ge at 1.76 Å and 3 Sr at 2.55 to 2.57 Å. At a charge of 0, with one unpaired electron and 81% of the atoms' spin on one N, it has 1 Ge at 1.82 Å and 3 Sr at 2.60 to 2.65 Å, where O had 1 Ge at 1.76 Å and 3 Sr at 2.55 to 2.57 Å. At a charge of +2, with one unpaired electron and 93% of the atoms' spin on one N and one O, it has 1 O at 1.35 Å, 1 Ge at 1.91 Å and 1 Sr at 2.63 Å, where O had 1 Ge at 1.76 Å and 3 Sr at 2.55 to 2.57 Å (of which 2 Sr are now 2.98 to 3.48 Å away), and lies 0.8 Å off the site, and one O atom has moved 0.9 Å towards the defect's site. At a charge of +3, with two unpaired electrons and 80% of the atoms' spin on one N and one O, it has 1 O at 1.25 Å and 1 Sr at 2.73 Å, where O had 1 Ge at 1.76 Å and 3 Sr at 2.55 to 2.57 Å (of which 2 Sr are now 2.98 to 3.27 Å away and 1 Ge is now 1.97 Å away), and lies 0.6 Å off the site, and one O atom has moved 1.3 Å towards the defect's site.", "At a charge of 0 the defect can capture an electron from the conduction-band bottom, which frees 2.88 eV. The atoms then move, by 3.2 amu^½ Å in mass-weighted distance, and give 1.11 eV to phonons, so the emission peaks at 1.77 eV. Of that relaxation, 0.38 eV is the correction for the cell's size, mostly for the ions' polarisation beyond it. The motion and its forces are only those within the cell. By the forces that set off that motion, the phonons' mean energy is 52 meV, and so the Huang–Rhys factor is 21. That makes the band 0.57 eV wide at half its height in the cold, and 0.65 eV at 300 K. The two states' parabolas cross 0.71 eV up, which is the classical barrier to capture without light. Any error in HSE06's gap passes into these energies. Stiff modes rule the phonons' mean energy, so the Huang–Rhys factor is a lower bound. The electron is taken from its band's edge, though by this method it first traps itself in this crystal, by 0.57 eV, which would lower the zero-phonon line by as much. In our tests in GaN, this method's emission peaks were 0.15 to 0.9 eV too low.", "The closed shell at a charge of +1 came out unstable beside a stable open one, from whose structure it wasn't started. So a lower form or spin of it may have been missed, and its energy and levels aren't settled.", "These numbers aren't settled, and are only for information. With the Fermi level at the valence-band top, the formation energy came out at 1.19 eV at a charge of +1.", "N₂ and O₂ are taken as no richer than at 1000 K and 1 bar, and all else is at 0 K. With the Fermi level near enough to the valence-band top, or less than 0.37 eV below the conduction-band bottom, its energy is below zero, so it would form until it had pushed the Fermi level back.", "By this method, the last hole at a charge of +3 is bound hardly more deeply, if at all, than one that traps itself in the perfect crystal, which gains 1.09 eV with its self-interaction avoided. So it may belong or pass to the host, and that charge may not be stable. Its structure at a charge of +1 isn't described here, and may differ by bonds that are broken or made. Each charge's spin was chosen in PBEsol, at a k-point that splits degenerate levels, so a higher one may be the true one. Only the nearest neighbours are listed, so longer bonds may be left out. HSE06 often makes so wide a gap too narrow, by a few tenths of an eV or, in the widest, by over 2 eV, so levels may lie further from one edge or both than is given, and one just inside the true gap may be missed. The edges' error also passes into the formation energies of charged states, and of those with a shallow or localised carrier.", "With two or more holes, this defect may have a lower structure than the search found, since the atoms around it can then bond or move in more ways than were tried. So the values that this is likeliest to change aren't given, and the others are for the structures that were found."]}, "run_times": {"this_property": ["Our DFT code, r²SCAN single point, 7 runs: from 36 s (56 atoms, 12 k-points) to 6.0 min (112 atoms, 1 k-point, spin-polarised) on 4 vCPUs, summing to 18 min.", "Our DFT code, HSE06 single point (56 atoms, 8 k-points): 2.8 min on 32 vCPUs (AMD EPYC).", "Our DFT code, r²SCAN single point with band energies (56 atoms, 30 k-points, bands at 4 k-points): 22 s on 16 vCPUs (AMD EPYC).", "Our DFT code, r²SCAN DFPT Γ-point phonons, permittivity and Born charges with their ground state (56 atoms, 12 k-points, further k-points of its own for the field's response): 6.8 min on 16 vCPUs (AMD EPYC).", "pydefect, finite-size charge corrections, 21 runs: 1 to 3 s each on 4 vCPUs, summing to 45 s.", "Its runs, timed or not, include those on the perfect crystal, and any on an element, but not those behind its hull of competing phases."]}}